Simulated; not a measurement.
{"formula": "Ag2Cu2TeO6", "space_group": "C2/m", "property": "phonon spectrum", "method": {"name": "harmonic phonons by finite displacements in r²SCAN", "program": "The DFT code for the forces and phonopy 4.13 for the interpolation, with our own scripts for the force constants and sums", "known_error": "In our tests of r²SCAN on magnetic insulators, mostly with a U, the highest optical frequency at Γ, without any longitudinal shift, was typically 1% from the measured one and at worst 35% (17 crystals), and the entropy, which lacks the spins' part, up to 22% too low (4)."}, "notes": ["The force constants are from frozen waves at 8 distinct wavevectors, on a superlattice that is at least 10 Å across.", "Its magnetic state has less symmetry than its space group, as has any distortion that comes with it, which can split modes, and where it makes two kinds of one named point, the softer is listed.", "The LO–TO splitting is from Born charges and ε∞ found by perturbation theory with PBEsol+U, on the crystal as relaxed in PBEsol+U, with a U of 7 eV on Cu, so the longitudinal modes and the highest frequency are less sure than the rest.", "The sums over the modes are given whether or not the crystal survives to each temperature, and leave out anharmonicity, thermal expansion and the spins' part.", "An instability between the calculated wavevectors could be missed, as could a weak one to a uniform strain.", "The Debye temperature is that of a Debye spectrum with the same mean frequency, and can lie far from the usual one, which rests on the sound waves.", "The dispersion's lines are in the reciprocal axes of the conventional cell, and run from Γ up to the wave that doubles the primitive cell. A point with * is interpolated, which is least sure for the lowest branches, and can make a real mode imaginary. At ζ = 0 the longitudinal modes have their shift for that direction. The moments make some equivalent directions unlike. Each line is only one of those, and its indices don't say which.", "Wavevectors q are in the reciprocal axes of the conventional cell. After ≡ comes the shortest equivalent one.", "The values leave out spin–orbit coupling.", "The remaining notes are on the crystal's structure and ground state.", "r²SCAN binds monovalent Cu in oxides too weakly against divalent Cu and the metal, by about 0.1 eV for each Cu atom in our test against measurement. So it makes Cu₂O unstable against CuO and Cu, though the real one is stable.", "r²SCAN can choose the wrong magnetic order, or give one to a crystal that really has none."], "caution": "Some of these results are doubtful; see the notes after them.", "structure": {"cell": {"a": 5.617, "b": 8.763, "c": 6.17, "beta": 83.73}, "sites": [["Ag", "4g", 0, 0.1716, 0], ["Cu", "4h", 0, 0.336, 0.5], ["Te", "2c", 0, 0, 0.5], ["O", "4i", 0.2973, 0, 0.6391], ["O", "8j", 0.1319, 0.1645, 0.3132]], "relaxed_in": "r²SCAN", "starting_structure": "a calculated one, made by putting other elements into a structure from the Materials Project or the Crystallography Open Database and relaxing it with the learned potential PET-OMat"}, "values": {"has_imaginary_modes": null, "highest_frequency_cm-1": 654, "optical_frequencies_at_gamma_cm-1": [44, 57, 64, 81, 94, 110, 136, 158, 208, 236, 260, 293, 293, 339, 347, 351, 357, 385, 419, 453, 475, 478, 494, 509, 550, 575, 577, 601, 628, 645], "frequencies_at_zone_boundary_cm-1": {"q = (0, 0, 1/2)": [15, 25, 42, 47, 57, 76, 95, 107, 131, 138, 155, 162, 233, 269, 294, 309, 326, 338, 349, 359, 383, 427, 457, 476, 491, 502, 502, 550, 551, 579, 636, 645, 654], "q = (1, 0, 0) ≡ (0, 1, 0)": [30, 52, 57, 58, 80, 85, 88, 112, 127, 152, 176, 187, 216, 234, 243, 288, 316, 319, 389, 392, 419, 444, 461, 461, 464, 508, 536, 549, 585, 591, 594, 637, 651], "q = (1, 0, 1/2) ≡ (0, 1, 1/2)": [34, 55, 60, 66, 95, 111, 114, 130, 131, 149, 149, 154, 183, 245, 245, 270, 344, 351, 367, 383, 416, 451, 455, 462, 464, 501, 532, 547, 578, 588, 606, 644, 648], "q = (1/2, 1/2, 0)": [43, 44, 47, 57, 74, 80, 100, 117, 139, 148, 179, 186, 199, 215, 268, 293, 332, 336, 383, 388, 409, 438, 452, 458, 485, 504, 524, 557, 582, 588, 601, 639, 639], "q = (1/2, 1/2, 1/2)": [46, 47, 51, 73, 93, 95, 112, 127, 131, 153, 155, 177, 187, 194, 292, 296, 329, 357, 362, 387, 402, 441, 450, 467, 478, 507, 524, 548, 580, 583, 597, 647, 648]}, "dispersion_cm-1": {"(ζ, 0, 0)": {"ζ = 0": [0, 0, 0, 44, 57, 64, 81, 94, 130, 136, 158, 217, 241, 260, 293, 293, 339, 347, 351, 357, 419, 451, 453, 475, 478, 494, 509, 575, 577, 579, 614, 628, 645], "ζ = 1/2*": [38, 44, 50, 53, 80, 83, 102, 111, 139, 139, 159, 165, 217, 253, 265, 294, 323, 333, 382, 387, 431, 434, 452, 453, 465, 509, 530, 552, 585, 586, 608, 637, 638], "ζ = 1": [30, 52, 57, 58, 80, 85, 88, 112, 127, 152, 176, 187, 216, 234, 243, 288, 316, 319, 389, 392, 419, 444, 461, 461, 464, 508, 536, 549, 585, 591, 594, 637, 651]}, "(0, ζ, 0)": {"ζ = 0": [0, 0, 0, 44, 57, 66, 81, 94, 110, 136, 158, 208, 236, 260, 293, 294, 339, 347, 351, 357, 385, 453, 460, 478, 494, 509, 528, 550, 575, 577, 601, 643, 645], "ζ = 1/2*": [25, 32, 52, 55, 68, 79, 81, 114, 137, 139, 167, 204, 211, 221, 274, 299, 307, 345, 358, 400, 406, 450, 451, 458, 498, 503, 531, 550, 580, 584, 598, 638, 649], "ζ = 1": [30, 52, 57, 58, 80, 85, 88, 112, 127, 152, 176, 187, 216, 234, 243, 288, 316, 319, 389, 392, 419, 444, 461, 461, 464, 508, 536, 549, 585, 591, 594, 637, 651]}, "(0, 0, ζ)": {"ζ = 0": [0, 0, 0, 49, 57, 64, 81, 94, 110, 136, 158, 208, 240, 260, 293, 293, 339, 348, 351, 357, 386, 419, 453, 475, 494, 496, 509, 551, 575, 577, 628, 638, 645], "ζ = 1/4*": [11, 15, 46, 56, 58, 67, 79, 100, 115, 134, 156, 192, 235, 266, 294, 306, 320, 344, 349, 374, 375, 422, 455, 475, 492, 500, 506, 551, 562, 577, 636, 638, 650], "ζ = 1/2": [15, 25, 42, 47, 57, 76, 95, 107, 131, 138, 155, 162, 233, 269, 294, 309, 326, 338, 349, 359, 383, 427, 457, 476, 491, 502, 502, 550, 551, 579, 636, 645, 654]}}, "density_of_states": {"bin_width_cm-1": 40, "percent_of_modes": [3, 12, 9, 8, 5, 4, 3, 5, 5, 6, 4, 10, 5, 5, 7, 3, 5]}, "mean_frequency_cm-1": 318, "mean_frequency_by_element_cm-1": {"Ag": 94, "Cu": 197, "Te": 243, "O": 446}, "debye_temperature_of_the_mean_frequency_K": 610, "widest_gap_cm-1": 10, "branch_groups": [{"branches": 27, "range_cm-1": [0, 536], "kinetic_energy_percent": {"O": 46, "Ag": 22, "Cu": 22}}, {"branches": 6, "range_cm-1": [546, 654], "kinetic_energy_percent": {"O": 94}}], "zero_point_energy_meV_per_atom": 59.2, "vibrational_free_energy_meV_per_atom": {"50 K": 59, "100 K": 55, "200 K": 42, "298 K": 21, "600 K": -82, "1000 K": -274}, "vibrational_entropy_J_per_K_mol_atoms": {"50 K": 3.4, "100 K": 8.4, "200 K": 17.2, "298 K": 24.4, "600 K": 39.7, "1000 K": 51.9}, "isochoric_heat_capacity_J_per_K_mol_atoms": {"50 K": 5.2, "100 K": 9.5, "200 K": 16.1, "298 K": 19.8, "600 K": 23.4, "1000 K": 24.4}, "isochoric_specific_heat_at_298_K_J_per_g_K": 0.384, "mean_on_site_force_constant_N_per_m": {"Ag": 100, "Cu": 196, "Te": 650, "O": 207}, "rms_displacement_along_one_axis_at_298_K_Å": null, "rms_displacement_along_one_axis_at_0_K_Å": null, "rms_displacement_by_axis_at_298_K_Å": null}, "ground_state": {"method": "r²SCAN", "program": "dft", "energy_above_hull_meV_per_atom": 11, "magnetic_order": "antiferromagnetic"}, "notes_on_the_results": {"notes": ["The optical frequencies at Γ are without the shift of the longitudinal modes, which takes none above the highest.", "The zone's boundary is listed only where a wave doubles the cell. The softest mode there has 39% of its kinetic energy on Te, 37% on Cu and 24% on O, and moves the atoms mostly along a.", "A mode at Γ or on the zone's boundary is too soft, beside the calculation's noise, to be sure of its frequency or that it's real, so the displacements are unsettled and may be far off, and the sums at 50 to 200 K are less sure than the rest.", "The forces are those of its calculated antiferromagnetic order at 0 K.", "The remaining notes are on the crystal's structure and ground state.", "Without a U, the gap in r²SCAN of a compound with moments on an open d shell can be several times too narrow."]}, "run_times": {"this_property": ["r²SCAN single point, 163 runs (spin-polarised): from 20 s (22 atoms, 96 k-points) to 69 s (44 atoms, 48 k-points) on 16 vCPUs (AMD EPYC), summing to 2.0 h.", "PBEsol+U single point, 4 runs (22 atoms, spin-polarised): from 10 s (40 k-points) to 27 s (192 k-points) on 16 vCPUs (AMD EPYC), summing to 73 s.", "PBEsol+U single point, 2 runs (22 atoms, 24 k-points, spin-polarised, light settings): 13 to 14 s each on 4 vCPUs (AMD EPYC).", "PBEsol+U search for the lowest filling of the orbitals, 2 runs (22 atoms, 12 k-points, spin-polarised, light settings): 10 to 30 s each on 4 vCPUs (AMD EPYC).", "PBEsol+U relaxation (22 atoms, 72 k-points, spin-polarised, 8 steps): 46 s on 16 vCPUs (AMD EPYC).", "PBEsol+U single point with band energies, 3 runs (22 atoms, 140 k-points, spin-polarised): from 17 s (bands at 22 k-points) to 49 s (bands at 239 k-points) on 16 vCPUs (AMD EPYC), summing to 85 s.", "PBEsol+U DFPT permittivity and Born charges with their ground state (22 atoms, 90 k-points, further k-points of its own for the field's response, spin-polarised): 2.8 min on 16 vCPUs (AMD EPYC).", "phonopy, phonon spectrum and thermal properties from given force constants (11 atoms): 5 s on 4 vCPUs (AMD EPYC).", "phonopy, phonon density of states from given force constants (11 atoms): 3 s on 4 vCPUs (AMD EPYC).", "phonopy, phonon dispersion from given force constants (11 atoms): 2 s on 4 vCPUs (AMD EPYC).", "Together these used 34 vCPU-hours."]}}